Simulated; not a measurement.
{"material": "amorphous Si₀.₈Hf₀.₂O₂ on monolayer MoS₂", "family": "amorphous insulators on monolayer channels", "design": {"channel": "MoS2", "host": "Si", "guest": "Hf", "share": 0.2, "nitrogen": 0}, "what": "one periodic stack of amorphous Si₀.₈Hf₀.₂O₂ and monolayer MoS₂, with two interfaces", "formula": "Hf8Mo12H8O84S24Si32", "method": "A stack is periodic, with one perfect trigonal prismatic sheet of 12 formula units between the two faces of a film of the insulator. The film was melted and quenched alone by the learned potential PET-MAD, with every mass set to 25 u, and four hydrogens on each face, which extra anions balance (two H₂O in an oxide). Restraints kept it within 21 Å, the anions apart, and each hydrogen on an anion near its face. That potential, with D3's dispersion, laid the sheet on the film and set the stack's height. Then r²SCAN+rVV10 relaxed its atoms for up to about eight steps at Γ, and r²SCAN at one other k-point lined up the sheet and the film's middle by the potentials at their atoms. The insulator's edges are medians over 6 cells of the glass alone, which PET-MAD quenched and r²SCAN relaxed. They are from PBE0 with 1/ε∞ of exact exchange, in one snapshot of PET-MAD's zero-point and 300 K vibrations. The sheet is cut from the 2H crystal, as r²SCAN+rVV10 relaxes that. Its edges are the free sheet's in HSE06, each moved as spin–orbit coupling moves r²SCAN's. The code is our DFT code, but for the crystal, the spin–orbit shifts and the glass's ε∞, which are VASP's.", "check_against_measurements": {"summary": "This method failed its check, against 20 barriers for holes by photoemission on MoS₂ and WS₂ of one or more layers. A change of insulator was 1.31 eV off (root mean square), where 0.5 was allowed and predicting no change gives 1.28. The values were 1.0 eV off, and the worst, one each of TiO₂ and ZnO, 2.5 eV. Three changes of channel on silica were 0.95 eV off, against 0.57. Six conduction edges by internal photoemission were from 0.4 eV too low to 1.4 eV too high. These figures are from before hydrogen was tethered to the anions in the melt. The channel's gap, which the barrier for electrons subtracts, is unchecked, as are the density, the permittivity and the bonds.", "properties": {}}, "caveats": ["The barriers rest on the dipoles of the film's faces, which the potential and the assumed amount of hydrogen set, and the standard errors leave that out. The potential feels no long-range field, and nothing keeps a film unpolarised. So a stack's barriers are for the film's middle, between faces whose own can differ by 2 eV. An insulator that is grown on a sheet may meet it quite differently, and its screening of the sheet's gap isn't included.", "A stack has a gap if r²SCAN gives it over 0.3 eV at its one k-point. The others are averaged in, and the mean is unsound if they are the majority.", "By our own rule, a cell is partly crystallised if its cations' strongest Bragg peak is over half a perfect crystal's. Glassy ones have 0.15 to 0.4 of it, and some lie between.", "The hybrid's gaps of these glasses can miss those of real films by about 2 eV either way. Silica's is 9.9 eV against a measured 8.9 (Afanas'ev and Stesmans, 2000).", "The quick quench leaves defects in some films, such as molecules of water, or silicon with under four anions."], "against_photoemission": "This very pair wasn't compared. In the check's SiO₂ on monolayer MoS₂, the insulator's conduction edge over the channel's valence edge is 1.41 eV above one group's measured value. In the check's SiO₂ on multilayer MoS₂, the insulator's conduction edge over the channel's valence edge is 0.97 eV above one group's measured value. This design may miss by another amount.", "this_stack": {"electron_barrier_ev": 3.798, "hole_barrier_ev": 3.069, "r2scan_gap_at_one_k_point_ev": 2.133}, "mean_of_all_stacks": {"electron_barrier_ev": 3.013, "hole_barrier_ev": 3.854, "percent_with_a_gap": 100.0}, "partly_crystallised": false, "strongest_bragg_peak_of_the_cations": 0.198, "closest_pair_across_without_hydrogen": {"atoms": "S–O", "angstrom": 3.09}, "hydrogens_on_no_anion": 0, "oxygens_with_two_or_more_hydrogens": 0, "silicons_with_under_four_anions": 0, "quench_ps": 13.8, "structure_from_learned_potential": {"lattice_angstrom": [[11.0, 0.0, 0.0], [-5.5, 9.526, 0.0], [0.0, 0.0, 28.195]], "sites_fractional": [["Mo", 0.1611, 0.6601, 0.0527], ["S", 0.8286, 0.3267, 0.9976], ["S", 0.8294, 0.3272, 0.1079], ["Mo", 0.3285, 0.9932, 0.0533], ["S", 0.9954, 0.6601, 0.9975], ["S", 0.9952, 0.6602, 0.1079], ["Mo", 0.1622, 0.1597, 0.0526], ["S", 0.8295, 0.8263, 0.9971], ["S", 0.8287, 0.8269, 0.1075], ["Mo", 0.3302, 0.4938, 0.0524], ["S", 0.9959, 0.16, 0.9974], ["S", 0.994, 0.1578, 0.1071], ["Mo", 0.497, 0.8268, 0.0526], ["S", 0.1624, 0.4936, 0.9975], ["S", 0.1631, 0.4946, 0.1069], ["Mo", 0.496, 0.327, 0.0529], ["S", 0.1622, 0.9928, 0.9977], ["S", 0.1609, 0.9933, 0.1079], ["Mo", 0.663, 0.6603, 0.0524], ["S", 0.3298, 0.3265, 0.9975], ["S", 0.3289, 0.3271, 0.1077], ["Mo", 0.8283, 0.9922, 0.0521], ["S", 0.4967, 0.6607, 0.9973], ["S", 0.4967, 0.6605, 0.1076], ["Mo", 0.6623, 0.1595, 0.0528], ["S", 0.3291, 0.8261, 0.9987], ["S", 0.3295, 0.8262, 0.1078], ["Mo", 0.8294, 0.4939, 0.0527], ["S", 0.4948, 0.1598, 0.9983], ["S", 0.4961, 0.1608, 0.1082], ["Mo", 0.9951, 0.826, 0.0526], ["S", 0.6625, 0.493, 0.9977], ["S", 0.663, 0.4944, 0.1078], ["Mo", 0.9953, 0.326, 0.0525], ["S", 0.6622, 0.9936, 0.9973], ["S", 0.663, 0.9931, 0.1077], ["Hf", 0.6281, 0.9859, 0.2946], ["O", 0.137, 0.7018, 0.8235], ["O", 0.2111, 0.8358, 0.5818], ["Si", 0.8294, 0.4547, 0.7594], ["O", 0.9361, 0.0024, 0.7964], ["Si", 0.1869, 0.6805, 0.593], ["O", 0.5103, 0.0195, 0.4294], ["O", 0.2501, 0.2905, 0.5814], ["O", 0.5676, 0.8061, 0.7927], ["O", 0.7056, 0.686, 0.4035], ["Si", 0.7321, 0.6567, 0.7135], ["O", 0.9942, 0.6957, 0.4996], ["O", 0.1395, 0.0257, 0.5517], ["Si", 0.3015, 0.9668, 0.2697], ["Si", 0.3017, 0.4397, 0.3545], ["Si", 0.5665, 0.0042, 0.675], ["O", 0.9894, 0.1258, 0.8826], ["O", 0.9205, 0.217, 0.7407], ["O", 0.4024, 0.2763, 0.6745], ["O", 0.2938, 0.3951, 0.4097], ["O", 0.0081, 0.587, 0.3244], ["O", 0.9613, 0.6967, 0.2472], ["O", 0.5296, 0.9278, 0.8677], ["O", 0.9031, 0.4191, 0.4787], ["O", 0.0077, 0.1712, 0.5355], ["O", 0.6998, 0.551, 0.2927], ["O", 0.7564, 0.5308, 0.7327], ["O", 0.7677, 0.8433, 0.4867], ["Si", 0.7539, 0.8336, 0.4293], ["O", 0.2457, 0.2988, 0.323], ["O", 0.3581, 0.5258, 0.4927], ["O", 0.0777, 0.3139, 0.2005], ["Si", 0.4767, 0.6608, 0.7641], ["O", 0.9988, 0.5249, 0.7458], ["Hf", 0.1671, 0.8898, 0.8308], ["O", 0.0447, 0.8054, 0.4126], ["Si", 0.3739, 0.6844, 0.6695], ["O", 0.2766, 0.6469, 0.5551], ["Si", 0.7604, 0.1551, 0.7566], ["O", 0.2309, 0.6683, 0.6467], ["O", 0.6455, 0.8845, 0.4126], ["Si", 0.3955, 0.1389, 0.6509], ["O", 0.2054, 0.5117, 0.3445], ["O", 0.6786, 0.0853, 0.3552], ["O", 0.2368, 0.2471, 0.4896], ["O", 0.9843, 0.8196, 0.6154], ["O", 0.6682, 0.0886, 0.6318], ["O", 0.2483, 0.3404, 0.8613], ["Hf", 0.8756, 0.2163, 0.5049], ["Si", 0.8156, 0.7306, 0.6063], ["O", 0.3026, 0.9319, 0.8992], ["Si", 0.9872, 0.9463, 0.7514], ["O", 0.1306, 0.6311, 0.4388], ["O", 0.0166, 0.9062, 0.8669], ["O", 0.1417, 0.0427, 0.3597], ["Si", 0.0198, 0.7259, 0.3014], ["O", 0.3832, 0.5397, 0.8018], ["O", 0.23, 0.0339, 0.6385], ["O", 0.9064, 0.9411, 0.4048], ["O", 0.7343, 0.6668, 0.6562], ["Si", 0.2516, 0.3853, 0.4643], ["O", 0.7882, 0.1414, 0.4439], ["Si", 0.6582, 0.0382, 0.4101], ["O", 0.1783, 0.2977, 0.7692], ["O", 0.4863, 0.1866, 0.6023], ["Si", 0.2292, 0.4078, 0.8131], ["Si", 0.0668, 0.2282, 0.7261], ["O", 0.4718, 0.0182, 0.5219], ["O", 0.7321, 0.2864, 0.7524], ["O", 0.4501, 0.9744, 0.2748], ["O", 0.4971, 0.8422, 0.659], ["O", 0.777, 0.2968, 0.5484], ["O", 0.4584, 0.5475, 0.3401], ["O", 0.1346, 0.3206, 0.6792], ["Si", 0.4121, 0.9315, 0.4741], ["Si", 0.7073, 0.8683, 0.5366], ["O", 0.4509, 0.0539, 0.6833], ["O", 0.109, 0.9166, 0.7685], ["O", 0.9351, 0.7903, 0.3322], ["O", 0.4051, 0.5698, 0.6455], ["O", 0.5649, 0.1719, 0.8905], ["O", 0.7713, 0.0899, 0.2473], ["O", 0.0514, 0.0916, 0.2779], ["Si", 0.0402, 0.4635, 0.3378], ["O", 0.3054, 0.112, 0.2848], ["O", 0.2361, 0.92, 0.216], ["O", 0.7295, 0.0839, 0.8091], ["O", 0.2522, 0.8961, 0.468], ["O", 0.5826, 0.6266, 0.7345], ["Si", 0.0096, 0.8988, 0.3782], ["Si", 0.187, 0.1354, 0.3112], ["O", 0.1104, 0.4543, 0.8201], ["Si", 0.1044, 0.759, 0.4566], ["Hf", 0.6586, 0.6667, 0.3336], ["O", 0.9752, 0.3405, 0.2995], ["O", 0.8553, 0.8049, 0.7324], ["O", 0.7234, 0.0259, 0.5365], ["Si", 0.4532, 0.021, 0.8682], ["O", 0.7829, 0.8446, 0.5817], ["O", 0.654, 0.0287, 0.7229], ["O", 0.5452, 0.7464, 0.5427], ["Hf", 0.3044, 0.365, 0.6448], ["Si", 0.1396, 0.9297, 0.5959], ["O", 0.4067, 0.7813, 0.4757], ["O", 0.872, 0.485, 0.8168], ["O", 0.1849, 0.8421, 0.3027], ["Si", 0.6451, 0.9262, 0.8321], ["Si", 0.0266, 0.4645, 0.4401], ["O", 0.9661, 0.4031, 0.3888], ["Si", 0.041, 0.5462, 0.8032], ["Si", 0.9235, 0.9767, 0.8533], ["Hf", 0.8827, 0.5261, 0.5391], ["O", 0.7732, 0.5975, 0.5715], ["Si", 0.158, 0.1795, 0.5405], ["Hf", 0.9733, 0.2073, 0.2545], ["O", 0.0416, 0.0726, 0.7136], ["O", 0.6518, 0.8243, 0.3038], ["O", 0.3734, 0.024, 0.8209], ["Hf", 0.607, 0.1263, 0.5715], ["Si", 0.3957, 0.6744, 0.5166], ["O", 0.7539, 0.8974, 0.8631], ["O", 0.0935, 0.3725, 0.4645], ["O", 0.366, 0.6661, 0.7269], ["O", 0.0251, 0.5606, 0.5849], ["H", 0.107, 0.3946, 0.1807], ["H", 0.7536, 0.5635, 0.2644], ["H", 0.2765, 0.986, 0.1905], ["H", 0.0286, 0.761, 0.2244], ["H", 0.1616, 0.2618, 0.8735], ["H", 0.2971, 0.8876, 0.9295], ["H", 0.931, 0.1681, 0.8825], ["H", 0.5461, 0.2475, 0.8861]]}, "structure_after_r2scan": {"lattice_angstrom": [[11.0, 0.0, 0.0], [-5.5, 9.526, 0.0], [0.0, 0.0, 28.195]], "sites_fractional": [["Mo", 0.0614, 0.6126, 0.0514], ["S", 0.7292, 0.2793, 0.9967], ["S", 0.7292, 0.2796, 0.1073], ["Mo", 0.2287, 0.9465, 0.0519], ["S", 0.895, 0.6127, 0.9961], ["S", 0.8956, 0.6132, 0.1071], ["Mo", 0.0624, 0.1129, 0.0514], ["S", 0.7293, 0.7798, 0.9961], ["S", 0.729, 0.7795, 0.1069], ["Mo", 0.2296, 0.4463, 0.0512], ["S", 0.8951, 0.1126, 0.9962], ["S", 0.8955, 0.112, 0.107], ["Mo", 0.3963, 0.7793, 0.0518], ["S", 0.0616, 0.4455, 0.9961], ["S", 0.0626, 0.4472, 0.1062], ["Mo", 0.3959, 0.2799, 0.0515], ["S", 0.0627, 0.9463, 0.9961], ["S", 0.0619, 0.9465, 0.1071], ["Mo", 0.5626, 0.6129, 0.0515], ["S", 0.2292, 0.2795, 0.9958], ["S", 0.2297, 0.2795, 0.1064], ["Mo", 0.7288, 0.9461, 0.0516], ["S", 0.3963, 0.6132, 0.996], ["S", 0.3958, 0.6123, 0.107], ["Mo", 0.5625, 0.1128, 0.052], ["S", 0.229, 0.7793, 0.997], ["S", 0.2285, 0.7787, 0.107], ["Mo", 0.7292, 0.4462, 0.0517], ["S", 0.3956, 0.1129, 0.9968], ["S", 0.3956, 0.1134, 0.1073], ["Mo", 0.8958, 0.7797, 0.0515], ["S", 0.5628, 0.4461, 0.9961], ["S", 0.5624, 0.4464, 0.1069], ["Mo", 0.8953, 0.2788, 0.0518], ["S", 0.5622, 0.9466, 0.9963], ["S", 0.5625, 0.9458, 0.1073], ["Hf", 0.6521, 0.9905, 0.2961], ["O", 0.1655, 0.7193, 0.8214], ["O", 0.2374, 0.848, 0.582], ["Si", 0.8591, 0.4703, 0.7588], ["O", 0.9631, 0.0178, 0.7956], ["Si", 0.2128, 0.6924, 0.593], ["O", 0.5404, 0.0339, 0.4304], ["O", 0.2752, 0.3038, 0.5827], ["O", 0.5962, 0.8232, 0.7927], ["O", 0.7327, 0.6961, 0.4054], ["Si", 0.7615, 0.6729, 0.7133], ["O", 0.0244, 0.709, 0.5], ["O", 0.1672, 0.0399, 0.5527], ["Si", 0.3289, 0.9789, 0.2703], ["Si", 0.3296, 0.4508, 0.355], ["Si", 0.5958, 0.0217, 0.6749], ["O", 0.0215, 0.1443, 0.8816], ["O", 0.9511, 0.2354, 0.7417], ["O", 0.4292, 0.2921, 0.6747], ["O", 0.3186, 0.4053, 0.4102], ["O", 0.0361, 0.5988, 0.324], ["O", 0.9842, 0.7065, 0.2469], ["O", 0.5576, 0.9423, 0.868], ["O", 0.9289, 0.4319, 0.478], ["O", 0.0346, 0.1854, 0.5363], ["O", 0.7297, 0.5559, 0.296], ["O", 0.7866, 0.5481, 0.733], ["O", 0.7983, 0.8579, 0.4877], ["Si", 0.7812, 0.845, 0.4304], ["O", 0.2711, 0.3092, 0.3235], ["O", 0.3855, 0.5392, 0.4928], ["O", 0.0888, 0.3035, 0.198], ["Si", 0.5063, 0.6777, 0.7641], ["O", 0.028, 0.5394, 0.7449], ["Hf", 0.1963, 0.907, 0.8297], ["O", 0.0688, 0.8136, 0.4124], ["Si", 0.4014, 0.7005, 0.6696], ["O", 0.304, 0.6598, 0.5553], ["Si", 0.7897, 0.1714, 0.7565], ["O", 0.2566, 0.68, 0.6468], ["O", 0.6714, 0.8947, 0.4145], ["Si", 0.4234, 0.1545, 0.6514], ["O", 0.236, 0.5257, 0.3445], ["O", 0.7073, 0.0936, 0.3557], ["O", 0.264, 0.2605, 0.4907], ["O", 0.0119, 0.8338, 0.6161], ["O", 0.6966, 0.1038, 0.6313], ["O", 0.2807, 0.3618, 0.8626], ["Hf", 0.9033, 0.2304, 0.5051], ["Si", 0.8438, 0.7454, 0.6063], ["O", 0.323, 0.9302, 0.8989], ["Si", 0.0161, 0.9635, 0.7506], ["O", 0.1585, 0.6431, 0.4385], ["O", 0.0464, 0.9234, 0.8657], ["O", 0.1688, 0.0524, 0.3605], ["Si", 0.0431, 0.736, 0.301], ["O", 0.4138, 0.5556, 0.8016], ["O", 0.2585, 0.0455, 0.6396], ["O", 0.9322, 0.9522, 0.4049], ["O", 0.7615, 0.6798, 0.656], ["Si", 0.2779, 0.3978, 0.4649], ["O", 0.8191, 0.1536, 0.4439], ["Si", 0.6869, 0.0494, 0.411], ["O", 0.2069, 0.3107, 0.7709], ["O", 0.5136, 0.2009, 0.6026], ["Si", 0.2597, 0.4248, 0.8136], ["Si", 0.0972, 0.246, 0.727], ["O", 0.4973, 0.0301, 0.5227], ["O", 0.7608, 0.3023, 0.7518], ["O", 0.4741, 0.9793, 0.2764], ["O", 0.5217, 0.8594, 0.6589], ["O", 0.8047, 0.3117, 0.5485], ["O", 0.4879, 0.5558, 0.3415], ["O", 0.1684, 0.3423, 0.681], ["Si", 0.4396, 0.945, 0.4745], ["Si", 0.735, 0.8827, 0.5371], ["O", 0.4829, 0.0741, 0.6844], ["O", 0.1391, 0.9356, 0.7678], ["O", 0.9585, 0.8001, 0.3325], ["O", 0.4368, 0.5884, 0.6457], ["O", 0.5785, 0.1769, 0.8971], ["O", 0.7966, 0.0955, 0.2499], ["O", 0.0802, 0.0985, 0.2784], ["Si", 0.0704, 0.4764, 0.3373], ["O", 0.337, 0.1253, 0.2866], ["O", 0.2681, 0.9396, 0.2159], ["O", 0.7568, 0.1011, 0.8092], ["O", 0.2799, 0.91, 0.4669], ["O", 0.6131, 0.6443, 0.7349], ["Si", 0.0351, 0.9088, 0.3784], ["Si", 0.2157, 0.1458, 0.3122], ["O", 0.1413, 0.4722, 0.8198], ["Si", 0.1326, 0.7712, 0.4564], ["Hf", 0.6884, 0.675, 0.3353], ["O", 0.0082, 0.3544, 0.2984], ["O", 0.8853, 0.8219, 0.7313], ["O", 0.7501, 0.0396, 0.5364], ["Si", 0.476, 0.0301, 0.8706], ["O", 0.8106, 0.8602, 0.5825], ["O", 0.6857, 0.0449, 0.7223], ["O", 0.5731, 0.7591, 0.5427], ["Hf", 0.3345, 0.3835, 0.6452], ["Si", 0.1677, 0.9431, 0.5967], ["O", 0.4328, 0.7942, 0.476], ["O", 0.9024, 0.5005, 0.8161], ["O", 0.2073, 0.8545, 0.3018], ["Si", 0.6738, 0.9432, 0.8321], ["Si", 0.0534, 0.4768, 0.4399], ["O", 0.9959, 0.4148, 0.3883], ["Si", 0.071, 0.5623, 0.802], ["Si", 0.9532, 0.9944, 0.8525], ["Hf", 0.9086, 0.5388, 0.5387], ["O", 0.802, 0.6133, 0.571], ["Si", 0.1845, 0.1931, 0.5416], ["Hf", 0.998, 0.2119, 0.2561], ["O", 0.0704, 0.0908, 0.7131], ["O", 0.6787, 0.8307, 0.3058], ["O", 0.4025, 0.0443, 0.8233], ["Hf", 0.6346, 0.1422, 0.5714], ["Si", 0.4231, 0.6878, 0.5168], ["O", 0.784, 0.9158, 0.8629], ["O", 0.1199, 0.3855, 0.4652], ["O", 0.395, 0.6828, 0.7272], ["O", 0.0511, 0.5723, 0.5842], ["H", 0.0904, 0.3737, 0.1773], ["H", 0.7675, 0.5589, 0.2651], ["H", 0.3134, 0.0079, 0.1911], ["H", 0.0503, 0.7722, 0.2242], ["H", 0.1954, 0.282, 0.8749], ["H", 0.3074, 0.8689, 0.9257], ["H", 0.964, 0.1876, 0.8818], ["H", 0.5675, 0.256, 0.8894]]}, "definitions": "The barrier for holes is the channel's valence edge less the insulator's, and that for electrons is the insulator's conduction edge less the channel's. By our own rule, the glass's valence edge passes over one filled level for every 20 anions, which in oxides usually puts it 0.2 to 0.7 eV under the highest, and with nitrogen can put it further. Its conduction edge passes over up to as many empty levels that are spread over fewer than ten atoms.", "run_times": ["r²SCAN and HSE06 on the channel in our DFT code, 2 runs (3 to 12 atoms): 8 to 30 s each on 16 vCPUs (AMD EPYC, Intel Xeon).", "melt, quench and vibrations of the glass with PET-MAD, 6 runs (105 atoms): 878 to 936 s each on 4 vCPUs (Intel Xeon).", "r²SCAN relaxation of the glass in our DFT code, 6 runs (105 atoms): 92 to 231 s each on 16 vCPUs (AMD EPYC, Intel Xeon).", "levels of the glass in our DFT code, once with HSE06 and twice with dielectric-dependent PBE0, 6 runs (105 atoms): 227 to 608 s each on 16 vCPUs (AMD EPYC, Intel Xeon).", "melt and quench of the film with PET-MAD, 16 runs (132 atoms): 794 to 2,226 s each on 4 vCPUs (AMD EPYC, Intel Xeon).", "relaxation of the sheet on the film with PET-MAD and D3, 16 runs (168 atoms): 414 to 734 s each on 4 vCPUs (AMD EPYC).", "r²SCAN+rVV10 relaxation of the stack in our DFT code, 16 runs (168 atoms): 65 to 199 s each on 16 vCPUs (AMD EPYC, Intel Xeon)."]}